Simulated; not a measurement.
{"formula": "La4Ni3Pt", "space_group": "Pmm2", "property": "Bader charges", "method": {"name": "r²SCAN, with Bader's analysis of the density", "program": "our DFT code", "known_error": "In our tests on over 100 crystals, our DFT code's and VASP's mean charges of an element differed by 0.01 e in the median, and by about 0.3 e at most, in perchlorates, where our DFT code's match a calculation with all the electrons."}, "notes": ["Sites are numbered by element in the order of the structure's list, and are given only where an element's atoms differ by 0.05 e or more.", "A Bader charge is not an oxidation state: in a salt it's usually smaller, and in an alloy it also counts how the atoms share the space.", "Our own script averages the atoms' charges, and gives any maximum of the density on a bond between two like atoms of a non-metal or metalloid to those atoms.", "Electrons between the atoms, as in an electride, count as an atom's unless the density has a maximum there.", "The values leave out spin–orbit coupling."], "values": {"mean_charges_e": {"La": 1.24, "Ni": -1.1, "Pt": -1.64}, "charges_of_unlike_sites_e": {"La1": 1.37, "La2": 1.23, "La3": 1.14, "La4": 1.2, "Ni1": -1.15, "Ni2": -1.14, "Ni3": -1.02}, "mean_basin_volumes_Å3": {"La": 23.5, "Ni": 21.7, "Pt": 28.3}}, "structure": {"cell": {"a": 3.908, "b": 4.429, "c": 10.83}, "sites": [["La", "1a", 0, 0, 0], ["La", "1b", 0, 0.5, 0.2777], ["La", "1c", 0.5, 0, 0.5012], ["La", "1d", 0.5, 0.5, 0.7637], ["Ni", "1a", 0, 0, 0.7057], ["Ni", "1b", 0, 0.5, 0.5628], ["Ni", "1c", 0.5, 0, 0.2232], ["Pt", "1d", 0.5, 0.5, 0.0548]], "relaxed_in": "r²SCAN", "starting_structure": "a calculated one from the Alexandria database"}, "ground_state": {"method": "r²SCAN", "program": "our DFT code", "energy_above_hull_meV_per_atom": 7, "magnetic_order": "none"}, "run_times": {"this_property": ["Our DFT code, r²SCAN single point with Bader charges (8 atoms, 480 k-points): 85 s on 4 vCPUs (AMD EPYC)."]}}